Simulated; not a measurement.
{"subject": "Segregation of Ti in place of Hf, at charge 0, to the (011) twin boundary of HfO2 (monoclinic)", "series": ["Guests in place of Hf at the (011) twin boundary of HfO2 (monoclinic), in which the guest or its charge changes", "Ti in place of Hf, at charge 0, at the grain boundaries of HfO2 (monoclinic), in which the boundary changes"], "method": "Plane-wave PAW r²SCAN, at a cutoff of 540 eV, with no spin–orbit coupling, zero-point energy or entropy. The periodic cell has 324 sites and one guest for every 1.13 nm² of the boundary, 9.5 Å from its images. Its size is fixed, and its second boundary is 17.1 Å away. The learned potential PET-MAD proposed forms at the boundary from 51 starts. r²SCAN relaxed 9 of those forms, mostly the likeliest to be lowest, and then 3 distortions of its lowest. The perfect crystal, in a cell of 240 sites, was searched likewise. Throughout, the perfect crystal included, the guest replaces one Hf atom. It may prefer another sort of site, which isn't compared here. A guest beside a vacancy wasn't tried, and a large one may lie lower there. Relaxations ran to 0.015 eV/Å, looser than the program's default, on 2 k-points with a Gaussian smearing of 0.01 eV. Each energy is a single point, with a search for lower electronic states, extrapolated to no smearing. The other cells' meshes are about as dense. The other methods are such single points on r²SCAN's lowest structures, scaled to their own volume of HfO2: HSE06 (510 eV, lengths × 1), DD-PBE0 (510 eV, lengths × 1.001) and PBEsol (510 eV, lengths × 0.9974). DD-PBE0 is the dielectric-dependent hybrid, with 22.0% of exact exchange, from r²SCAN's ε∞ of the crystal. The hybrids' search is the program's lighter one, without its test of stability. Levels are one-electron energies, averaged over the k-points and counted from the perfect crystal's valence edge in the same method. Up to four near the gap are listed, if they lie in it or have a fifth of their weight near the guest. Neighbours are an element's atoms up to 1.25 times as far as its nearest. A segregation energy is a form's energy less that of the guest's lowest form in the perfect crystal, so a negative one means that the boundary binds it. Whether the guest would dissolve or precipitate isn't tested.", "known_errors": "In our tests on 5 cases in oxides, twice the area moved the lowest segregation energy by 0.07 eV on average (12% of the mean size, and at most 0.29 eV). Harder searches on other potentials found a form over 0.05 eV lower, in the bulk or at the boundary, in none of 12 random cases.", "lab_check": "Our segregation energies in oxides have no lab check, as we found no usable measurement.", "clean_boundary": {"method": "r²SCAN", "crystal": "monoclinic", "disorientation_deg": 89.54, "energy_J_m2": 0.725, "excess_volume_A": -0.14, "roomiest_hole_radius_A": 2.13, "roomiest_hole_radius_in_the_bulk_A": 2.03, "repeat_in_coincidence_cells": 1, "found_by": "A search of 1,266 trials on interatomic potentials, ranked by the learned PET-MAD, varied the grains' slide, the boundary's number of atoms and its repeat, at the crystal's composition. r²SCAN relaxed the lowest candidates, and this is the lowest of those that ended soundly, or the simplest that ties with it. Another form lies within 3% of its energy.", "electron's_potential_in_the_upper_grain_over_the_lower_eV": -0.46}, "gap_of_the_perfect_crystal_eV": {"r²SCAN": 4.59, "HSE06": 5.68, "DD-PBE0": 6.15, "PBEsol": 4.0}, "in_the_perfect_crystal": [{"form": "in place of Hf", "r²SCAN": {"site_without_the_guest": {"neighbours": "7 O at a mean 2.15 Å", "Voronoi_volume_A3": 9.2}, "guest_to_neighbours_A": {"O": [1.88, 1.92, 2.02, 2.1, 2.12, 2.29, 2.31]}, "guest_Voronoi_volume_A3": 8.4, "largest_move_of_the_host_A": 0.1, "guest_Bader_charge_e": 2.35, "levels": [{"eV": 3.33, "filling": 0.0, "share_on_the_guest": 0.77, "share_within_3.2_A": 0.93}, {"eV": 3.51, "filling": 0.0, "share_on_the_guest": 0.73, "share_within_3.2_A": 0.91}, {"eV": 3.95, "filling": 0.0, "share_on_the_guest": 0.73, "share_within_3.2_A": 0.91}]}, "HSE06": {"levels": [{"eV": 4.61, "filling": 0.0, "share_on_the_guest": 0.76, "share_within_3.2_A": 0.93}, {"eV": 4.75, "filling": 0.0, "share_on_the_guest": 0.72, "share_within_3.2_A": 0.9}, {"eV": 5.19, "filling": 0.0, "share_on_the_guest": 0.72, "share_within_3.2_A": 0.9}]}}], "at_the_boundary": [{"form": "in place of Hf, 0.3 Å from the plane (the roomiest site)", "such_places_per_nm2": 2.66, "r²SCAN": {"site_without_the_guest": {"neighbours": "6 O at a mean 2.12 Å", "Voronoi_volume_A3": 9.7}, "guest_to_neighbours_A": {"O": [1.82, 1.89, 1.98, 1.98, 2.08]}, "guest_Voronoi_volume_A3": 8.9, "largest_move_of_the_host_A": 0.34, "guest_Bader_charge_e": 2.29, "levels": [{"eV": 3.3, "filling": 0.0, "share_on_the_guest": 0.76, "share_within_3.2_A": 0.92}, {"eV": 3.71, "filling": 0.0, "share_on_the_guest": 0.72, "share_within_3.2_A": 0.91}, {"eV": 4.04, "filling": 0.0, "share_on_the_guest": 0.52, "share_within_3.2_A": 0.71}, {"eV": 4.31, "filling": 0.0, "share_on_the_guest": 0.31, "share_within_3.2_A": 0.42}], "segregation_energy_eV": -0.42}, "HSE06": {"levels": [{"eV": 4.54, "filling": 0.0, "share_on_the_guest": 0.74, "share_within_3.2_A": 0.91}, {"eV": 4.92, "filling": 0.0, "share_on_the_guest": 0.7, "share_within_3.2_A": 0.89}, {"eV": 5.17, "filling": 0.0, "share_on_the_guest": 0.47, "share_within_3.2_A": 0.65}, {"eV": 5.39, "filling": 0.0, "share_on_the_guest": 0.04, "share_within_3.2_A": 0.05}]}}, {"form": "in place of Hf, 0.4 Å from the plane", "such_places_per_nm2": 2.66, "r²SCAN": {"site_without_the_guest": {"neighbours": "7 O at a mean 2.16 Å", "Voronoi_volume_A3": 9.3}, "guest_to_neighbours_A": {"O": [1.84, 1.93, 1.94, 1.99, 2.09, 2.3]}, "guest_Voronoi_volume_A3": 8.4, "largest_move_of_the_host_A": 0.26, "guest_Bader_charge_e": 2.34, "levels": [{"eV": 3.19, "filling": 0.0, "share_on_the_guest": 0.74, "share_within_3.2_A": 0.92}, {"eV": 3.21, "filling": 0.0, "share_on_the_guest": 0.76, "share_within_3.2_A": 0.92}, {"eV": 3.96, "filling": 0.0, "share_on_the_guest": 0.66, "share_within_3.2_A": 0.86}, {"eV": 4.28, "filling": 0.0, "share_on_the_guest": 0.0, "share_within_3.2_A": 0.01}], "segregation_energy_eV": -0.34}}, {"form": "in place of Hf, 1.4 Å from the plane (the tightest site)", "such_places_per_nm2": 2.66, "r²SCAN": {"site_without_the_guest": {"neighbours": "7 O at a mean 2.15 Å", "Voronoi_volume_A3": 9.1}, "guest_to_neighbours_A": {"O": [1.85, 1.96, 2.04, 2.04, 2.1, 2.14]}, "guest_Voronoi_volume_A3": 8.3, "largest_move_of_the_host_A": 0.14, "guest_Bader_charge_e": 2.35, "levels": [{"eV": 2.98, "filling": 0.0, "share_on_the_guest": 0.77, "share_within_3.2_A": 0.93}, {"eV": 3.12, "filling": 0.0, "share_on_the_guest": 0.75, "share_within_3.2_A": 0.93}, {"eV": 3.61, "filling": 0.0, "share_on_the_guest": 0.71, "share_within_3.2_A": 0.89}, {"eV": 4.31, "filling": 0.0, "share_on_the_guest": 0.01, "share_within_3.2_A": 0.02}], "segregation_energy_eV": -0.13}}, {"form": "in place of Hf, 3.0 Å from the plane", "such_places_per_nm2": 2.66, "r²SCAN": {"site_without_the_guest": {"neighbours": "7 O at a mean 2.15 Å", "Voronoi_volume_A3": 9.2}, "guest_to_neighbours_A": {"O": [1.85, 1.89, 2.05, 2.06, 2.09, 2.18]}, "guest_Voronoi_volume_A3": 8.3, "largest_move_of_the_host_A": 0.21, "guest_Bader_charge_e": 2.36, "levels": [{"eV": 2.94, "filling": 0.0, "share_on_the_guest": 0.77, "share_within_3.2_A": 0.93}, {"eV": 3.08, "filling": 0.0, "share_on_the_guest": 0.75, "share_within_3.2_A": 0.93}, {"eV": 3.27, "filling": 0.0, "share_on_the_guest": 0.73, "share_within_3.2_A": 0.9}, {"eV": 4.3, "filling": 0.0, "share_on_the_guest": 0.02, "share_within_3.2_A": 0.03}], "segregation_energy_eV": -0.1}}, {"form": "in place of Hf, 2.2 Å from the plane", "such_places_per_nm2": 2.66, "r²SCAN": {"site_without_the_guest": {"neighbours": "7 O at a mean 2.18 Å", "Voronoi_volume_A3": 9.2}, "guest_to_neighbours_A": {"O": [1.84, 2.06, 2.08, 2.1, 2.12, 2.17, 2.28]}, "guest_Voronoi_volume_A3": 8.4, "largest_move_of_the_host_A": 0.26, "guest_Bader_charge_e": 2.33, "levels": [{"eV": 3.14, "filling": 0.0, "share_on_the_guest": 0.77, "share_within_3.2_A": 0.94}, {"eV": 3.4, "filling": 0.0, "share_on_the_guest": 0.73, "share_within_3.2_A": 0.91}, {"eV": 3.93, "filling": 0.0, "share_on_the_guest": 0.68, "share_within_3.2_A": 0.87}, {"eV": 4.31, "filling": 0.0, "share_on_the_guest": 0.17, "share_within_3.2_A": 0.23}], "segregation_energy_eV": 0.11}}, {"form": "in place of Hf, 3.6 Å from the plane", "such_places_per_nm2": 2.66, "r²SCAN": {"site_without_the_guest": {"neighbours": "7 O at a mean 2.15 Å", "Voronoi_volume_A3": 9.3}, "guest_to_neighbours_A": {"O": [1.9, 1.96, 2.06, 2.1, 2.13, 2.24, 2.24]}, "guest_Voronoi_volume_A3": 8.5, "largest_move_of_the_host_A": 0.11, "guest_Bader_charge_e": 2.36, "levels": [{"eV": 3.2, "filling": 0.0, "share_on_the_guest": 0.78, "share_within_3.2_A": 0.94}, {"eV": 3.3, "filling": 0.0, "share_on_the_guest": 0.74, "share_within_3.2_A": 0.91}, {"eV": 3.9, "filling": 0.0, "share_on_the_guest": 0.72, "share_within_3.2_A": 0.9}, {"eV": 4.3, "filling": 0.0, "share_on_the_guest": 0.0, "share_within_3.2_A": 0.0}], "segregation_energy_eV": 0.13}}], "lowest_form": {"segregation_energy_eV": {"r²SCAN": -0.42, "HSE06": -0.46, "DD-PBE0": -0.46, "PBEsol": -0.36}, "agreement": "The methods agree on the sign. In r²SCAN, HSE06, DD-PBE0 and PBEsol the boundary binds the guest. They span 0.10 eV, or 22% of the largest."}, "cohesion": {"method": "The cell is parted at a cut whose work is within 3% of the least that was found for the clean boundary, by 13 Å of vacuum, with a dipole correction, and relaxed. The change in the work of separation is the guest's energy on the faces less that in its lowest form at the boundary (Rice and Wang's measure), so a positive one strengthens it and a negative one embrittles it. This is ideal brittle parting, with no plasticity, and it matters only as far as the guest gathers there. r²SCAN relaxed 6 of the potential's forms on the faces.", "lab_check": "Too few measurements could be compared to pass or fail our changes to cohesion in oxides. r²SCAN had the wrong sign for the only guest with a value, which loose tests find to strengthen Al₂O₃'s boundaries.", "with_the_guest_in_its_lowest_form_on_or_just_under_either_face": {"form": "in place of Hf, 0.8 Å beneath the outermost plane of a face that ends in O, though open to the vacuum", "r²SCAN": {"site_without_the_guest": {"neighbours": "5 O at a mean 2.04 Å"}, "guest_to_neighbours_A": {"O": [1.83, 1.92, 1.93, 1.93, 2.04]}, "largest_move_of_the_host_A": 0.19, "guest_Bader_charge_e": 2.29, "levels": [{"eV": 3.39, "filling": 0.0, "share_on_the_guest": 0.75, "share_within_3.2_A": 0.94}, {"eV": 3.73, "filling": 0.0, "share_on_the_guest": 0.74, "share_within_3.2_A": 0.95}, {"eV": 3.99, "filling": 0.0, "share_on_the_guest": 0.68, "share_within_3.2_A": 0.9}, {"eV": 4.19, "filling": 0.0, "share_on_the_guest": 0.0, "share_within_3.2_A": 0.0}], "segregation_energy_eV": -0.86}, "HSE06": {"levels": [{"eV": 4.62, "filling": 0.0, "share_on_the_guest": 0.73, "share_within_3.2_A": 0.93}, {"eV": 4.97, "filling": 0.0, "share_on_the_guest": 0.73, "share_within_3.2_A": 0.93}, {"eV": 5.11, "filling": 0.0, "share_on_the_guest": 0.0, "share_within_3.2_A": 0.0}, {"eV": 5.17, "filling": 0.0, "share_on_the_guest": 0.65, "share_within_3.2_A": 0.88}]}, "change_in_work_of_separation_eV_per_guest": {"r²SCAN": -0.44, "HSE06": -0.44, "DD-PBE0": -0.44, "PBEsol": -0.45}, "at_this_coverage": {"r²SCAN": {"J_m2": -0.06, "percent_of_the_clean_work": -2.1}}, "agreement": "The methods agree on the sign. In r²SCAN, HSE06, DD-PBE0 and PBEsol it lowers the work of separation of the boundary. They span 0.01 eV, or 2% of the largest."}, "with_the_guest_left_where_that_cut_finds_it": "That cut misses the guest, which stays 1.3 Å under a face."}, "structure": {"about": "The lowest form at the boundary, relaxed in r²SCAN, in Å, from the guest outwards. The boundary is normal to z.", "cell": [[9.356, -7.357, 0.0], [5.985, 7.357, 0.0], [-0.022, 0.17, 32.833]], "atoms": "Ti 0.00 0.00 0.00; O 1.71 0.50 -0.35; O -0.80 0.30 -1.69; O -0.95 0.23 1.72; O 0.94 -1.72 0.30; O -1.47 -1.46 -0.02; O -1.07 2.30 0.05; O 1.70 0.57 2.49; O 0.82 -1.66 -2.63; Hf 2.45 -1.23 1.76; O -3.20 0.66 -0.54; Hf 2.55 -1.09 -1.81; Hf -2.58 -1.08 -1.79; Hf -2.61 -1.26 1.75; Hf -0.63 -3.36 0.01; Hf -2.05 2.13 1.95; O 1.97 0.67 -2.89; Hf -2.11 2.15 -1.93; O 0.90 -1.83 2.99; Hf 0.14 0.11 -3.65; Hf 0.09 0.03 3.67; O 1.39 3.18 1.48; O 1.39 3.22 -1.43; O 3.63 -1.42 -0.01; Hf 0.22 3.97 0.00; O -1.87 -3.19 -1.80; O -0.50 2.13 -3.50; O -0.55 2.06 3.54; O -1.85 -3.23 1.89; O -3.48 0.56 2.28; O -1.46 -1.42 -3.69; Hf 3.03 2.14 2.03; O -1.49 -1.40 3.74; Hf 3.04 2.21 -2.01; O -3.09 0.65 -3.00; O -4.04 -1.63 0.23; O 0.49 -4.14 -1.44; O 4.07 0.24 1.81; O 0.51 -4.20 1.48; O 4.24 0.36 -1.75; O -0.99 4.13 1.90; O 4.09 2.21 0.08; Hf -0.31 -3.29 -3.29; O -0.99 4.19 -1.80; Hf -0.31 -3.39 3.35; O 3.24 -3.18 -1.78; O 3.25 -3.21 1.88; Hf -5.07 0.20 0.05; O -3.72 3.19 1.48; O -3.75 3.24 -1.43; Hf 5.16 0.21 0.05; Hf 0.56 3.98 3.34; Hf 0.54 4.06 -3.29; O -4.30 -1.66 -2.65; O 2.23 2.89 3.87; O 3.64 -1.42 -3.68; O 1.24 -0.61 -5.21; O 1.35 -0.36 5.22; O 3.63 -1.42 3.76; O -4.21 -1.81 2.95; O 2.33 3.18 -3.81; O -1.02 0.48 -5.47; Hf 4.49 -3.33 0.02; O -2.91 2.83 3.85; O -1.01 0.50 5.56; O -2.79 3.19 -3.79; O 1.46 -4.17 -3.79; O -0.57 5.91 0.00; Hf 2.13 -5.20 -1.97; Hf 2.17 -5.22 2.00; O 3.27 -5.13 0.09; O 1.34 -4.53 3.86; O 4.57 2.07 3.57; Hf -1.70 2.52 -5.37; Hf -4.95 0.11 -3.68; O -5.94 0.33 -1.76; O 4.63 2.14 -3.54; Hf -5.02 0.03 3.66; Hf -1.69 2.51 5.43; Hf -2.09 -1.47 -5.75; Hf -2.11 -1.45 5.77; O -0.95 -3.34 -5.32; Hf 5.19 0.02 3.66; O 6.14 -1.65 0.27; O -0.98 -3.37 5.36; O -3.74 -0.34 5.19; Hf 5.27 0.11 -3.68; O -6.17 0.24 1.82; O -3.88 -0.65 -5.24; Hf -1.76 6.09 1.76; O -0.09 4.00 -5.31; Hf 3.01 -1.47 -5.75; Hf 2.99 -1.46 5.77; O -0.11 3.97 5.36; O 5.92 -1.63 -2.62; Hf 4.79 -3.29 -3.28; Hf -1.68 6.28 -1.81; Hf 4.81 -3.39 3.34; O 1.70 1.94 -6.30; O 1.06 -6.72 -0.54; O 4.09 0.49 -5.48; Hf 3.44 2.53 -5.41; Hf 3.44 2.52 5.46; O 4.10 0.49 5.56; O -5.60 2.14 -3.52; O 6.03 -1.82 3.00; O -5.66 2.07 3.55; Hf 0.55 0.36 -6.98; O -0.59 5.93 -3.70; Hf 0.56 0.43 7.02; O -0.60 5.94 3.76; O 1.78 1.97 6.55; O 6.69 0.56 2.27; O 1.76 -3.01 6.19; O 1.87 -3.06 -6.35; O -3.43 1.93 -6.29; O -0.52 -1.58 -7.23; O -0.55 -1.53 7.24; O 1.14 -6.70 -3.01; O 4.16 -3.34 -5.31; O 4.13 -3.39 5.36; O -3.33 1.97 6.56; O -3.34 -3.01 6.21; Hf 2.56 -4.84 -5.38; O -0.59 2.24 -7.36; Hf 2.56 -4.84 5.45; O -3.24 -3.06 -6.36; O -0.57 2.34 7.43; O 2.30 -0.53 -7.54; O 2.21 -0.67 7.60; O -2.48 4.35 6.19; O -2.37 4.28 -6.35; O -2.80 -0.52 -7.55; Hf 0.11 -3.62 -7.26; Hf 0.12 -3.56 7.32; O -2.91 -0.66 7.59; Hf 0.98 3.73 -7.25; O -6.13 0.48 -5.48; O 6.34 -0.65 -5.23; O -6.12 0.50 5.55; Hf 0.99 3.80 7.31; Hf -1.23 5.88 -5.75; O 6.49 -0.33 5.19; Hf -1.25 5.90 5.77; O 0.82 -5.42 -6.29; Hf -4.56 0.36 -6.99; Hf -4.55 0.43 7.01; O 0.91 -5.38 6.56; O 4.57 -1.53 7.24; O 4.58 -1.58 -7.24; O 4.53 2.25 -7.36; Hf 5.67 0.36 -6.99; O -0.09 0.32 -9.01; O 4.54 2.34 7.43; Hf 5.67 0.43 7.01; O -0.11 0.39 9.05; Hf -4.13 3.73 -7.25; Hf -4.12 3.80 7.31; O -5.64 -1.58 -7.23; O -5.66 -1.53 7.23; Hf -1.66 -1.17 -9.12; Hf -1.67 -1.07 9.15; O -5.70 2.25 -7.36; O 2.12 3.09 -8.83; O -5.69 2.34 7.43; Hf -1.23 2.20 -9.39; O -1.02 -3.21 -9.13; O 2.23 3.39 8.87; O -1.01 -3.10 9.24; Hf -1.24 2.30 9.45; O 1.36 -3.96 8.87; O -3.00 3.09 -8.82; Hf 3.45 -1.17 -9.12; Hf 3.44 -1.07 9.15; O 1.25 -4.26 -8.83; O -2.88 3.40 8.87; O -0.15 4.14 -9.13; O -0.13 4.26 9.23; O -2.47 0.75 9.90; O 2.65 0.75 9.90; O 1.69 -1.72 -10.02; O 5.02 0.32 -9.01; O -2.04 6.69 7.59; O 5.01 0.39 9.04; O -1.93 6.83 -7.54; O -2.37 0.63 -10.08; Hf 3.88 2.21 -9.39; O -5.21 0.32 -9.01; O -5.22 0.39 9.04; O 2.74 0.63 -10.08; Hf 3.87 2.30 9.45; O 4.09 -3.21 -9.13; O 4.11 -3.10 9.24; O 1.81 -1.62 10.29; O -3.43 -1.72 -10.02; O -3.31 -1.62 10.29; Hf 1.00 0.04 -10.99; Hf -0.79 6.19 -9.12; Hf 1.00 0.21 11.02; O 0.34 2.08 -10.90; Hf 3.01 -5.15 -9.39; Hf -0.80 6.29 9.15; Hf 3.00 -5.06 9.45; O 0.33 2.23 10.91; Hf 0.54 -3.32 -10.63; O -0.60 -1.45 -11.05; Hf 0.57 -3.17 10.69; O -0.57 -1.24 11.11; Hf 1.41 4.04 -10.63; Hf 1.44 4.19 10.69; Hf -4.11 0.04 -10.99; O -1.91 3.21 -11.13; Hf -4.11 0.21 11.01; O -2.55 5.63 -10.02; O -2.06 3.05 11.28; Hf -3.70 4.04 -10.63; O 3.20 3.21 -11.13; O 4.51 -1.45 -11.05; O -2.43 5.74 10.29; O 1.77 -6.60 9.90; Hf -3.67 4.19 10.69; O 4.54 -1.24 11.11; O -0.54 -5.13 10.91; O -4.78 2.08 -10.90; O 3.06 3.05 11.28; O 2.33 -4.15 -11.13; O -0.53 -5.28 -10.90; O -4.79 2.23 10.91; O 1.87 -6.72 -10.08; O 2.18 -4.31 11.28; O -5.71 -1.45 -11.05; O -5.68 -1.24 11.10; Hf 6.12 0.04 -10.99; Hf 6.12 0.21 11.01; O 2.11 -0.62 -12.58; O 2.24 -0.07 12.61; O -0.19 0.42 -12.85; O -0.13 0.65 12.91; O -2.88 -0.08 12.61; O -3.01 -0.62 -12.58; Hf -0.83 2.45 -12.70; O -0.07 -3.21 12.70; Hf -0.76 2.71 12.80; O -0.09 -3.37 -12.68; Hf -1.23 -1.51 -13.09; Hf -1.24 -1.24 13.12; O 0.78 3.99 -12.68; O 0.80 4.15 12.70; Hf 4.28 2.45 -12.70; O 2.41 1.90 -13.36; Hf -1.63 -4.65 12.80; Hf 3.87 -1.24 13.12; Hf 3.88 -1.51 -13.09; O -2.70 1.90 -13.36; O 4.92 0.42 -12.85; O 4.98 0.65 12.91; O -5.30 0.42 -12.85; O -5.25 0.65 12.91; O -4.34 3.99 -12.68; O -2.46 -2.81 13.48; O 2.65 -2.81 13.48; Hf 3.41 -4.91 -12.70; O -4.32 4.15 12.70; Hf 3.48 -4.65 12.80; O -2.38 -3.15 -13.73; O -1.59 4.55 13.48; Hf -0.36 5.85 -13.09; O 2.74 -3.15 -13.73; O -1.51 4.21 -13.73; Hf 1.43 0.41 -14.40; Hf -0.37 6.12 13.12; O 1.54 -5.45 -13.36; O 7.22 -0.62 -12.58; Hf 1.39 0.58 14.47; O -2.21 2.17 14.26; O 7.35 -0.07 12.61; O 0.30 -1.39 14.57; O 0.32 -1.62 -14.60; O 2.91 2.17 14.26; O 0.13 2.22 -14.62; O 0.41 2.48 14.63; Hf -3.68 0.41 -14.40; Hf -3.72 0.58 14.47; Hf 1.01 -3.73 -14.58; O -2.06 -0.68 -14.94; Hf 1.08 -3.36 14.70; O -2.09 -0.48 14.99; Hf 1.88 3.63 -14.58; O 3.05 -0.68 -14.94; O 3.02 -0.48 14.99; O 2.04 -5.19 14.26; Hf 1.95 4.00 14.70; Hf -3.23 3.63 -14.58; O -4.81 -1.39 14.57; O -0.46 -4.87 14.63; O -4.80 -1.62 -14.60; O -0.74 -5.13 -14.62; O -4.70 2.48 14.63; Hf -3.17 4.00 14.70; O -4.98 2.22 -14.62; O 5.42 -1.39 14.57; O 5.43 -1.62 -14.60; Hf 6.54 0.41 -14.40; Hf 6.50 0.58 14.47; O 2.50 1.89 -15.82; O -2.61 1.89 -15.82; O 0.25 0.50 16.36; O -1.19 6.67 -14.94; Hf -0.93 -1.46 -16.37; O -1.22 6.87 14.98; Hf -0.76 2.50 16.39; O 2.46 -2.99 16.24; O -2.65 -2.99 16.24; O -0.13 -3.38 -16.38; O 1.63 -5.46 -15.82; O 0.74 3.97 -16.38; O -1.78 4.36 16.24; Hf 4.18 -1.46 -16.37; O -4.86 0.50 16.36; Hf 4.36 2.50 16.39; O 5.37 0.50 16.36; Hf -0.06 5.89 -16.37; Hf 3.49 -4.86 16.39; O 4.98 -3.38 -16.38"}, "run_times": ["relaxations with the learned potential PET-MAD, which propose the guest's sites, 3 runs (240 to 324 atoms): 382 to 1,062 s each on 16 vCPUs (AMD EPYC, Intel Xeon).", "r²SCAN relaxation, 6 runs (240 to 324 atoms): 183 to 611 s each on 16 vCPUs (AMD EPYC).", "r²SCAN single point, with a search for lower electronic states, in the DFT code (240 atoms): 31 s on one H200.", "r²SCAN single point, with a search for lower electronic states, in the DFT code (240 atoms): 687 s on 16 vCPUs (AMD EPYC).", "r²SCAN band edges of the perfect crystal (12 atoms): 5 s on 16 vCPUs (AMD EPYC).", "HSE06 stresses of the perfect crystal, for its lattice, in the DFT code (12 atoms): 42 s on 16 vCPUs (AMD EPYC).", "HSE06 single point, with a search for lower electronic states, in the DFT code, 6 runs (240 to 324 atoms): 89 to 237 s each on one H100.", "HSE06 single point, with a search for lower electronic states, in the DFT code (240 atoms): 90 s on one H200.", "HSE06 band edges of the perfect crystal (12 atoms): 14 s on 16 vCPUs (AMD EPYC).", "r²SCAN electronic permittivity of the perfect crystal (12 atoms): 29 s on 16 vCPUs (AMD EPYC).", "DD-PBE0 stresses of the perfect crystal, for its lattice, in the DFT code (12 atoms): 34 s on 16 vCPUs (AMD EPYC).", "DD-PBE0 single point, with a search for lower electronic states, in the DFT code, 6 runs (240 to 324 atoms): 93 to 320 s each on one H100.", "DD-PBE0 single point, with a search for lower electronic states, in the DFT code (240 atoms): 104 s on one H200.", "DD-PBE0 band edges of the perfect crystal (12 atoms): 16 s on 16 vCPUs (AMD EPYC).", "PBEsol stresses of the perfect crystal, for its lattice, in the DFT code (12 atoms): 10 s on 16 vCPUs (AMD EPYC).", "PBEsol single point, with a search for lower electronic states, in the DFT code (240 atoms): 510 s on 16 vCPUs (AMD EPYC).", "PBEsol single point, with a search for lower electronic states, in the DFT code (240 atoms): 18 s on one H200.", "PBEsol band edges of the perfect crystal (12 atoms): 4 s on 16 vCPUs (AMD EPYC).", "r²SCAN relaxation, 5 runs (324 atoms): 391 to 544 s each on 32 vCPUs (AMD EPYC, Intel Xeon 6975P-C).", "r²SCAN relaxation, 19 runs (324 atoms): 16 to 41 s each on one H100.", "r²SCAN single point, with a search for lower electronic states, in the DFT code, 7 runs (324 atoms): 888 to 1,650 s each on 32 vCPUs (AMD EPYC, AMD EPYC 9755, Intel Xeon, Intel Xeon 6975P-C).", "PBEsol single point, with a search for lower electronic states, in the DFT code, 4 runs (324 atoms): 26 to 34 s each on one H100.", "PBEsol single point, with a search for lower electronic states, in the DFT code (324 atoms): 905 s on 32 vCPUs (AMD EPYC).", "r²SCAN single point, with a search for lower electronic states, in the DFT code, 4 runs (324 atoms): 65 to 72 s each on one H100."]}